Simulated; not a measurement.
{"material": "amorphous SiO₂/largely crystalline HfO₂ with an oxide layer of 75% Pm and 25% Eu", "family": "dipole layers between amorphous silica and largely crystalline hafnia", "design": {"dopant": "Eu", "codopant": "Pm", "share": 75}, "added_cations_1e14_per_cm2": {"Eu": 1.81, "Pm": 5.44}, "method": "Learned potentials made this structure. NEP89 quenched the two films, and PET-MAD relaxed them, and then, with every mass set to 25 u, melted the middle of the stack at 5000 K, held it at 3200 K for 4.5 ps, cooled it to 1400 K in 9 ps and then to 100 K, and relaxed it. r²SCAN in VASP at 420 eV (PAW, Γ point, dipole correction) then relaxed it for up to 12 steps, towards 0.12 eV/Å. Atoms tagged 0 stayed where the potentials put them, and those tagged 2 moved as one body. A threshold shift is the vacuum step of a blank, which is the same stack with a layer of HfO₂, less this stack's. The learned potential is poor for open 4f shells, so it melted Y in place of Eu, and only the DFT relaxation tells the two apart. There Eu is trivalent, with its 4f electrons held in the core, so their levels are left out of the gap. The learned potential is poor for open 4f shells, so it melted La in place of Pm, and only the DFT relaxation tells the two apart. There Pm is trivalent, with its 4f electrons held in the core, so their levels are left out of the gap. Our DFT code has no PAW file of Eu, Gd or Yb with 4f in the core, so VASP calculated these cells. The undoped ones are our DFT code's.", "check_against_measurements": "This method missed its check: for six elements, differences between mean shifts were 0.32 V off, where 0.25 was allowed and predicting no change gives 0.44. That supports a large change's direction, and not its size. The other quantities are unchecked. No measured shift was compared for Eu. No measured shift was compared for Pm.", "limits": "There is no silicon channel, gate metal or fixed charge, and the layer was put at the interface by hand. The potentials have no explicit long-range electrostatics. PET-MAD's energies favour large dipoles more than r²SCAN's do, so it probably exaggerates differences between layers. The slab's free faces can set its gap. The melt's height is fixed by an assumed volume for each oxide, which the added thickness mostly repeats.", "note": "This is one small glass. Its step scatters from glass to glass by 0.6 to 1.2 V, depending on the layer, so only the mean of many is a prediction. A state's shares are of its weight inside VASP's PAW spheres, and another division would give other shares.", "caution": "Some of these results are doubtful; see the notes after them.", "zero_of_the_shifts": "The blank only adds HfO₂ to HfO₂, which should shift nothing, yet its vacuum step lies 0.26 ± 0.05 V from that of the stack with no layer, for an unknown cause. So the zero of these shifts is unsure by about that much, and those from the blank were mostly more negative than the measured ones.", "threshold_shift_of_all_cells_V": {"mean": -0.5, "standard_error": 0.063, "cells": 128, "mean_from_the_stack_with_no_layer": -0.236}, "r2SCAN": {"vacuum_step_hafnia_less_silica_eV": -1.208, "slab_gap_eV": 4.377, "highest_filled_state_shares": {"O": 0.88, "Si": 0.01, "Hf": 0.01, "Pm": 0.01, "Eu": 0.09}, "lowest_empty_state_shares": {"O": 0.15, "Si": 0.0, "Hf": 0.85, "Pm": 0.0, "Eu": 0.0}, "threshold_shift_V": 0.153, "largest_force_left_eV_per_angstrom": 0.386, "dopants": {"Eu": {"effective_coordination_number": 5.58, "oxygen_bond_angstrom": 2.319, "share_of_its_oxygens_on_Si": 0.45, "share_of_its_oxygens_on_Hf": 0.55}, "Pm": {"effective_coordination_number": 5.41, "oxygen_bond_angstrom": 2.354, "share_of_its_oxygens_on_Si": 0.57, "share_of_its_oxygens_on_Hf": 0.5}}, "Si_O_Si_bridges": 41, "oxygens_on_one_Si": 14, "O_O_bonds": 0}, "structure_from_the_learned_potentials": {"cell_angstrom": [10.5, 10.5, 29.0], "elements": "O Si O O O Si Si Si Si O O Si O O Si O O Si O O O Si O O O O O Si Si Si O O O O O Si O Si O Si O O O Si Si O O O Si Si O O Si O Si O O O O O O Si O O Si O O O O O O Si Hf O O Hf O Hf O Hf O O Hf O Hf O O O O O Hf Hf Hf O O Hf O O O Hf O Hf O Hf O O O O Hf Hf Hf Hf O Hf O O O Hf O O O O O Hf O Hf O O O O Hf O O O O Hf O O O O O Hf O O O O Pm Pm O O Eu O Eu O O Pm O Pm O O O Pm O Pm", "tags": "00010110100001111010110111100011010001011100000110011110100001100101011122221121112222111111222122112222111122111222211221212211111221112122221111111111111111111111", "positions_angstrom": [[9.705, 2.914, 5.087], [5.353, 4.503, 6.498], [2.316, 9.972, 5.612], [6.452, 3.734, 10.462], [0.91, 6.389, 7.428], [0.169, 7.109, 10.806], [9.898, 2.289, 13.836], [0.956, 6.766, 5.828], [4.266, 7.983, 12.937], [6.154, 0.969, 7.693], [7.594, 1.298, 5.525], [10.492, 2.656, 8.237], [0.578, 3.699, 7.142], [7.48, 8.98, 9.599], [6.075, 2.12, 10.778], [6.583, 6.318, 9.835], [1.971, 10.045, 10.066], [9.18, 1.547, 5.864], [4.718, 9.942, 9.882], [6.654, 5.392, 6.118], [1.984, 5.964, 14.459], [3.401, 9.854, 10.868], [1.204, 1.643, 8.615], [0.56, 2.641, 15.031], [1.397, 7.31, 9.76], [9.219, 3.695, 13.386], [1.774, 3.392, 11.552], [7.882, 5.614, 7.124], [3.874, 9.891, 6.148], [2.011, 6.292, 8.613], [8.24, 9.429, 12.02], [5.856, 8.504, 12.995], [5.508, 2.968, 5.981], [3.619, 8.605, 14.287], [10.183, 0.298, 5.514], [0.75, 9.684, 6.077], [4.953, 0.424, 5.446], [7.781, 7.392, 9.367], [9.308, 1.839, 7.462], [3.569, 5.585, 14.453], [9.786, 10.422, 9.901], [5.678, 2.278, 12.319], [0.666, 5.363, 5.005], [6.073, 1.426, 6.128], [3.725, 6.947, 6.311], [9.153, 5.271, 6.279], [5.13, 4.514, 8.119], [3.549, 8.36, 11.552], [0.998, 4.222, 10.457], [10.303, 4.247, 5.82], [4.221, 5.457, 5.853], [10.271, 3.487, 9.625], [0.798, 0.071, 9.095], [7.941, 8.892, 14.533], [6.355, 4.778, 9.229], [3.804, 10.355, 7.712], [7.327, 1.017, 10.528], [2.442, 7.147, 5.375], [4.506, 8.368, 6.073], [0.769, 9.697, 7.71], [0.193, 8.203, 5.611], [7.483, 8.277, 13.059], [7.925, 6.736, 12.974], [7.91, 7.113, 7.774], [4.909, 0.551, 8.662], [4.365, 6.361, 13.167], [7.689, 4.542, 8.345], [4.907, 1.872, 9.649], [3.37, 6.848, 7.907], [3.411, 0.41, 12.06], [0.303, 5.507, 11.263], [8.236, 10.145, 10.48], [0.899, 6.593, 23.556], [0.891, 2.591, 21.988], [0.899, 5.116, 22.172], [4.397, 1.339, 23.569], [6.719, 3.599, 15.446], [9.501, 5.072, 18.432], [2.648, 5.442, 23.988], [0.714, 2.631, 19.845], [0.814, 9.02, 18.11], [4.523, 6.361, 18.645], [6.146, 4.002, 22.462], [6.149, 0.19, 23.995], [0.895, 1.336, 23.568], [7.895, 10.369, 22.174], [6.184, 8.608, 20.203], [9.499, 0.754, 16.939], [2.63, 9.032, 20.332], [3.076, 1.131, 16.496], [4.506, 2.734, 19.873], [4.274, 7.964, 19.78], [7.897, 6.592, 23.559], [4.394, 7.84, 21.981], [0.897, 10.371, 22.167], [7.778, 2.578, 19.79], [2.646, 2.632, 23.943], [7.892, 2.592, 21.983], [8.204, 3.457, 18.014], [8.7, 7.687, 16.273], [6.149, 7.882, 23.936], [7.896, 1.34, 23.567], [4.398, 10.367, 22.18], [2.647, 4.0, 22.467], [9.547, 3.831, 20.295], [3.676, 1.052, 19.475], [6.013, 0.303, 16.401], [2.048, 4.854, 9.347], [6.147, 9.254, 22.464], [9.646, 9.256, 22.453], [9.891, 10.303, 18.637], [1.072, 1.239, 16.392], [1.072, 10.198, 15.215], [4.398, 6.587, 23.564], [2.641, 7.885, 23.934], [9.639, 2.636, 23.945], [7.893, 7.842, 21.974], [1.069, 7.753, 19.75], [2.599, 3.65, 20.318], [9.648, 5.447, 23.986], [4.396, 5.116, 22.173], [0.856, 4.071, 18.422], [9.647, 7.887, 23.924], [2.755, 5.208, 18.785], [4.394, 2.588, 21.983], [2.646, 9.253, 22.459], [9.388, 1.321, 19.906], [2.623, 6.481, 20.305], [9.67, 9.043, 20.321], [4.146, 3.772, 18.191], [8.042, 7.729, 19.805], [9.648, 0.192, 23.984], [6.147, 5.44, 23.987], [6.171, 1.675, 18.846], [1.018, 1.211, 18.494], [4.475, 0.54, 17.749], [2.642, 0.19, 23.987], [6.223, 3.801, 20.379], [7.896, 5.119, 22.171], [0.899, 7.841, 21.97], [6.144, 2.633, 23.938], [9.645, 4.004, 22.468], [4.246, 9.062, 17.877], [4.182, 6.209, 15.833], [8.446, 8.761, 18.003], [8.758, 1.274, 14.405], [5.487, 8.623, 15.721], [2.722, 2.171, 13.141], [7.622, 6.088, 18.785], [0.187, 7.921, 12.193], [10.081, 9.78, 13.629], [9.489, 5.897, 16.611], [7.632, 1.763, 16.238], [9.216, 7.148, 10.066], [9.886, 6.566, 19.747], [6.444, 4.234, 13.359], [6.918, 6.912, 16.063], [1.921, 8.008, 16.083], [10.294, 7.879, 15.023], [0.268, 1.309, 12.86], [3.998, 4.06, 14.13], [10.273, 5.81, 13.699], [1.62, 6.63, 17.966], [6.011, 5.05, 17.268]]}, "structure_after_r2SCAN": {"cell_angstrom": [10.5, 10.5, 29.0], "elements": "O Si O O O Si Si Si Si O O Si O O Si O O Si O O O Si O O O O O Si Si Si O O O O O Si O Si O Si O O O Si Si O O O Si Si O O Si O Si O O O O O O Si O O Si O O O O O O Si Hf O O Hf O Hf O Hf O O Hf O Hf O O O O O Hf Hf Hf O O Hf O O O Hf O Hf O Hf O O O O Hf Hf Hf Hf O Hf O O O Hf O O O O O Hf O Hf O O O O Hf O O O O Hf O O O O O Hf O O O O Pm Pm O O Eu O Eu O O Pm O Pm O O O Pm O Pm", "tags": "00010110100001111010110111100011010001011100000110011110100001100101011122221121112222111111222122112222111122111222211221212211111221112122221111111111111111111111", "positions_angstrom": [[9.705, 2.914, 5.087], [5.353, 4.503, 6.498], [2.316, 9.972, 5.612], [6.41, 3.76, 10.469], [0.91, 6.389, 7.428], [0.173, 7.099, 10.747], [10.153, 2.299, 13.399], [0.956, 6.766, 5.828], [4.301, 7.853, 12.817], [6.154, 0.969, 7.693], [7.594, 1.298, 5.525], [10.492, 2.656, 8.237], [0.578, 3.699, 7.142], [7.488, 9.024, 9.496], [6.059, 2.12, 10.745], [6.58, 6.339, 9.828], [2.024, 10.03, 10.033], [9.18, 1.547, 5.864], [4.764, 9.914, 9.853], [6.654, 5.392, 6.118], [1.901, 5.975, 14.137], [3.445, 9.745, 10.828], [1.204, 1.643, 8.615], [0.87, 2.618, 14.557], [1.399, 7.335, 9.716], [9.516, 3.708, 12.989], [1.897, 3.41, 11.472], [7.882, 5.614, 7.124], [3.874, 9.891, 6.148], [2.011, 6.292, 8.613], [8.23, 9.423, 11.889], [5.878, 8.4, 12.802], [5.508, 2.968, 5.981], [3.69, 8.484, 14.178], [10.183, 0.298, 5.514], [0.75, 9.684, 6.077], [4.953, 0.424, 5.446], [7.778, 7.425, 9.348], [9.308, 1.839, 7.462], [3.402, 5.434, 14.347], [9.799, 10.451, 9.865], [5.585, 2.262, 12.267], [0.666, 5.363, 5.005], [6.073, 1.426, 6.128], [3.725, 6.947, 6.311], [9.153, 5.271, 6.279], [5.13, 4.514, 8.119], [3.572, 8.198, 11.426], [1.032, 4.216, 10.438], [10.303, 4.247, 5.82], [4.221, 5.457, 5.853], [10.285, 3.482, 9.622], [0.827, 0.073, 9.092], [7.906, 8.892, 14.367], [6.352, 4.799, 9.222], [3.804, 10.355, 7.712], [7.326, 1.056, 10.479], [2.442, 7.147, 5.375], [4.506, 8.368, 6.073], [0.769, 9.697, 7.71], [0.193, 8.203, 5.611], [7.517, 8.256, 12.894], [8.003, 6.732, 12.816], [7.91, 7.113, 7.774], [4.909, 0.551, 8.662], [4.42, 6.244, 13.188], [7.689, 4.542, 8.345], [4.876, 1.875, 9.635], [3.37, 6.848, 7.907], [3.523, 0.198, 12.09], [0.325, 5.513, 11.194], [8.238, 10.178, 10.392], [1.088, 6.662, 22.986], [1.079, 2.66, 21.418], [1.087, 5.186, 21.602], [4.586, 1.408, 22.998], [6.748, 3.759, 15.047], [9.864, 5.152, 17.836], [2.837, 5.512, 23.418], [0.938, 2.688, 19.292], [1.014, 9.045, 17.663], [4.82, 6.418, 18.19], [6.335, 4.072, 21.892], [6.337, 0.26, 23.425], [1.084, 1.405, 22.998], [8.083, 10.439, 21.604], [6.382, 8.689, 19.677], [9.743, 0.91, 16.489], [2.804, 9.07, 19.799], [3.296, 1.289, 16.022], [4.694, 2.867, 19.336], [4.467, 8.051, 19.237], [8.086, 6.661, 22.989], [4.582, 7.909, 21.411], [1.086, 10.44, 21.597], [7.995, 2.696, 19.246], [2.834, 2.702, 23.372], [8.081, 2.662, 21.412], [8.374, 3.675, 17.53], [8.596, 7.531, 15.993], [6.338, 7.951, 23.366], [8.085, 1.41, 22.996], [4.586, 10.436, 21.609], [2.836, 4.07, 21.896], [9.786, 3.929, 19.724], [3.949, 1.143, 19.004], [6.171, 0.446, 15.885], [2.06, 4.85, 9.306], [6.335, 9.323, 21.894], [9.835, 9.326, 21.882], [10.093, 10.364, 18.127], [1.31, 1.306, 16.008], [1.314, 10.209, 14.919], [4.586, 6.656, 22.993], [2.829, 7.954, 23.363], [9.828, 2.706, 23.374], [8.081, 7.911, 21.404], [1.234, 7.758, 19.241], [2.804, 3.783, 19.704], [9.837, 5.517, 23.416], [4.585, 5.185, 21.603], [1.051, 3.947, 17.742], [9.836, 7.957, 23.353], [3.024, 5.316, 17.986], [4.582, 2.658, 21.413], [2.834, 9.322, 21.888], [9.573, 1.417, 19.344], [2.832, 6.552, 19.567], [9.833, 9.114, 19.79], [4.406, 3.794, 17.618], [8.249, 7.857, 19.26], [9.837, 0.262, 23.414], [6.336, 5.51, 23.417], [6.421, 1.784, 18.299], [1.281, 1.169, 18.092], [4.692, 0.692, 17.252], [2.831, 0.26, 23.417], [6.426, 3.923, 19.812], [8.085, 5.189, 21.601], [1.088, 7.911, 21.4], [6.332, 2.703, 23.367], [9.834, 4.074, 21.897], [4.459, 9.192, 17.392], [3.765, 5.851, 15.892], [8.582, 8.929, 17.505], [8.967, 1.31, 13.955], [5.636, 8.844, 15.335], [2.8, 2.074, 12.936], [7.974, 6.411, 17.891], [0.206, 7.921, 12.116], [10.166, 9.795, 13.436], [9.498, 5.707, 15.919], [7.812, 1.911, 15.748], [9.212, 7.176, 10.034], [10.004, 6.618, 19.277], [6.1, 4.356, 13.091], [6.734, 6.921, 15.588], [1.883, 8.011, 15.693], [10.269, 7.933, 14.886], [0.492, 1.245, 12.469], [3.878, 3.952, 13.92], [10.201, 5.804, 13.555], [1.42, 6.513, 17.45], [6.271, 5.09, 16.913]]}, "notes_on_the_results": {"known_limit": "Where our DFT code holds a lanthanide's 4f shell in the core, it uses pslibrary's PAW files with an added f projector. That projector was set by agreement with VASP, so a repeat in VASP isn't wholly independent. "}, "run_times": ["melt and quench of 2 cells with the learned potential PET-MAD, 64 runs (164 atoms): 1,916 to 7,999 s each on 4 vCPUs (AMD EPYC, Intel Xeon).", "r²SCAN relaxation in VASP, 128 runs (164 atoms): 861 to 7,116 s each on 16 vCPUs (AMD EPYC, Intel Xeon).", "HSE06 single point in VASP, 4 runs (164 atoms): 1,146 to 2,007 s each on 16 vCPUs (AMD EPYC)."]}